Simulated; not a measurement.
{"formula": "CsMgVBr6", "space_group": "C2", "property": "band gap", "method": {"name": "HSE06, without phonons or spin–orbit coupling", "program": "dft", "known_error": "In our tests on 44 magnetic insulators of 3d metals, HSE06 missed the measured gap, mostly an edge of absorption, by 0.7 eV on average, and was usually too wide."}, "notes": ["The least direct gap is taken within one spin.", "Excitations within a partly filled d shell can absorb light far below this gap.", "Coordinates of k are in the reciprocal axes of the conventional cell.", "The remaining notes are on the crystal's structure and ground state.", "The crystal's structure is within 0.1 Å of space group P312.", "r²SCAN+U+rVV10 can choose the wrong magnetic order, or give one to a crystal that really has none.", "With a U, an order of the d orbitals can distort a crystal far more than it really does."], "caution": "The crystal's structure or ground state is in some doubt; see the notes after the results.", "values": {"band_gap_eV": 2.63, "gap_type": "indirect", "valence_top_at": "Γ", "conduction_bottom_at": "zone-boundary point k = (0, 1, 0)", "least_direct_gap_eV": 2.69, "least_direct_gap_at": "zone-boundary point k = (0, 1, 0)", "sizes_of_the_largest_moments_within_atomic_spheres_μB": {"V": 1.84}}, "structure": {"cell": {"a": 6.708, "b": 11.632, "c": 8.132, "beta": 90.25}, "sites": [["Cs", "2a", 0, 0, 0], ["Mg", "2b", 0, 0.3331, 0.5], ["V", "2b", 0, 0.6675, 0.5], ["Br", "4c", 0.1295, 0.5052, 0.6852], ["Br", "4c", 0.1735, 0.8137, 0.683], ["Br", "4c", 0.1894, 0.1787, 0.6822]], "relaxed_in": "r²SCAN+U+rVV10 (U = 1 eV on V)", "starting_structure": "a calculated one from the Alexandria database"}, "ground_state": {"method": "r²SCAN+U+rVV10", "program": "dft", "energy_above_hull_meV_per_atom": 54, "band_gap_eV": 1.4, "magnetic_order": "ferromagnetic", "kind_of_order_is_decided_in_this_method": false}, "notes_on_the_results": {"notes": ["Both edges belong to the majority spin.", "The remaining notes are on the crystal's structure and ground state.", "The crystal's relaxation began in space group P312 with 9 atoms in the primitive cell, and didn't keep that symmetry.", "The magnetic order is undecided, since the lowest states are too close to rank with confidence.", "The gap depends on the order: in r²SCAN+U+rVV10 and on the same k-points, another state, with opposed spins and no net moment, has a gap that is 0.12 eV wider."]}, "run_times": {"this_property": ["HSE06 single point with band energies (9 atoms, 3×3×3 k-mesh, bands at 6 k-points, spin-polarised): 1.7 min on 16 vCPUs (Intel Xeon)."]}}